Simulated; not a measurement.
{"guest": "Mg", "face": "Al₃Sc(111)", "about": "Mg in place of Al, from the face inwards. That bears on whether it gathers at the face of a growing film of Al3Sc, or is buried in it. The face was cut from the crystal with a = 4.09 Å, with Al and Sc outermost.", "method": "Plane-wave PAW DFT in VASP 6.6.1, with its usual datasets at 450 eV. rev-vdW-DF2 made the structures, from the proposals of the learned potential PET-MAD. RPBE, BEEF-vdW and r²SCAN+rVV10 are single points on those, with all lengths scaled to each one's own lattice. The face is an ideal one, in a small cell with no other defect, and energies are electronic unless they say otherwise. The slab is Al54Sc18, 12.0 Å thick with its lowest 24 atoms held, in a cell of 0.87 nm² by 25.3 Å. Its k-mesh is 2×2 shifted for structures and 4×4 shifted for energies, which are extrapolated from a Gaussian smearing of 0.2 eV, and have a dipole correction. The slab's runs have no spin, and each state was tested for a magnet from one start in rev-vdW-DF2. Against rev-vdW-DF2's, lengths are +1.1% in RPBE, +0.1% in BEEF-vdW, -0.3% in r²SCAN+rVV10. The guest is counted from solid Mg, and the atom that it replaces from solid Al, which needn't be in equilibrium with this compound.", "search": "One Al atom was replaced in each of 3 of its planes. At each site, PET-MAD relaxed 32 starts up to 1.5 Å off the site, and DFT the lowest one or two that stayed within 2.4 Å of it and left the other atoms on theirs. Any structure in which whole planes of the film had slid was set aside, even if lower, since these values are for the unfaulted film. The guest may be lower between the atoms, on top of the face, or where a neighbour has filled the site, none of which is sought here, and nor is any barrier.", "known_errors": ["Our check against measurements, mostly quoted ones, had only lone atoms in pure metals, with no halogen and only two on a lattice site. It added the interstitials' zero-point energies. For the deepest H's energy against the enthalpy of solution in the bulk, in 14 cases (H), rev-vdW-DF2 was off by a mean 0.11 eV (24% of their mean size), and by 21% in the changes between them, which met our mark. The first figure is 42% in RPBE, 52% in BEEF-vdW and 23% in r²SCAN+rVV10. For the face's state against the deepest, beside the enthalpy of segregation, in 15 cases (C, S, Si and H), rev-vdW-DF2 was off by a mean 0.29 eV (23% of their mean size), and by 56% in the changes between them, which missed our mark. The first figure is 25% in RPBE, 25% in BEEF-vdW and 30% in r²SCAN+rVV10. Those on a lattice site were off by 0.70 eV (50%) and 0.75 eV (79%), against measurements that we had marked beforehand as weak.", "In random samples, the differences between a case's states and tops moved by a mean 0.01 eV (1% of their mean size) and at most 0.10 eV, in 174 cases, with two more k-points each way in rev-vdW-DF2. Lone atoms' formation energies then moved by a mean 0.01 eV (1% of their mean size) and at most 0.14 eV, in 171 cases. The Bader charges' grid wasn't tested.", "Our DFT code, a second code with its own datasets, differed on the energies between states and tops by a mean 0.02 eV (1% of their mean size) and at most 0.14 eV, in 122 cases, and in r²SCAN+rVV10 by a mean 0.02 eV (1% of their mean size) and at most 0.15 eV, in 122 cases. It didn't repeat the formation energies.", "On lattice sites, a larger slab moved those differences in rev-vdW-DF2 by a mean 0.11 eV (13% of their mean size) and at most 0.53 eV, in 18 cases, and the formation energies by a mean 0.09 eV (5% of their mean size) and at most 0.59 eV, in 20 cases.", "Between the atoms, a larger slab moved those differences in rev-vdW-DF2 by a mean 0.08 eV (4% of their mean size) and at most 0.37 eV, in 9 cases, and the formation energies by a mean 0.05 eV (4% of their mean size) and at most 0.20 eV, in 9 cases.", "With three times the starts, on the same potential, 1 of 119 states and 1 of 15 tops were new or over 0.05 eV lower."], "sites": [{"site_under_the_outermost_atoms_Å": 0.0, "the_guest_lies": "in the site", "formation_energy_eV": {"rev-vdW-DF2": 0.39, "RPBE": 0.4, "BEEF-vdW": 0.4, "r²SCAN+rVV10": 0.43, "range": "0.04 eV, 10% of their mean size", "signs": "agree"}, "energy_over_that_at_4.9_Å_eV": {"rev-vdW-DF2": -0.19, "RPBE": -0.16, "BEEF-vdW": -0.2, "r²SCAN+rVV10": -0.19, "range": "0.04 eV, 22% of their mean size", "signs": "agree"}, "in_rev-vdW-DF2": {"move_off_the_site_Å": 0.26, "height_over_the_clean_face's_outermost_atoms_Å": 0.26, "nearest_neighbours_Å": {"Al": [2.93, 2.93, 2.99, 2.99, 3.22, 3.22], "Sc": [2.99, 2.99, 3.27]}, "bader_charge_e": 1.15, "largest_move_of_a_film_atom_Å": 0.08, "it_and_its_neighbours_Å": "Mg 0.00 0.00 0.26; Al -0.03 2.91 -0.03; Al 2.54 1.43 -0.03; Al 0.06 -2.97 -0.06; Al -2.60 -1.44 -0.06; Sc 2.55 -1.49 -0.24; Sc -2.56 1.47 -0.24; Al -0.81 1.45 -2.50; Al 1.66 0.02 -2.50; Sc -0.84 -1.45 -2.56"}}, {"site_under_the_outermost_atoms_Å": 2.5, "the_guest_lies": "in the site", "formation_energy_eV": {"rev-vdW-DF2": 0.65, "RPBE": 0.63, "BEEF-vdW": 0.67, "r²SCAN+rVV10": 0.69, "range": "0.06 eV, 9% of their mean size", "signs": "agree"}, "energy_over_that_at_4.9_Å_eV": {"rev-vdW-DF2": 0.07, "RPBE": 0.07, "BEEF-vdW": 0.07, "r²SCAN+rVV10": 0.06, "range": "0.01 eV, of values near zero", "signs": "agree"}, "in_rev-vdW-DF2": {"move_off_the_site_Å": 0.04, "height_over_the_clean_face's_outermost_atoms_Å": -2.47, "nearest_neighbours_Å": {"Al": [2.87, 2.87, 2.94, 2.94, 2.98, 2.98, 3.0, 3.0], "Sc": [2.92, 2.94, 2.94, 2.99]}, "bader_charge_e": 1.31, "largest_move_of_a_film_atom_Å": 0.14, "it_and_its_neighbours_Å": "Mg 0.00 0.00 -2.47; Al 0.00 -2.87 -2.53; Al -2.49 -1.44 -2.53; Sc 0.86 1.49 -0.11; Al -0.02 2.94 -2.47; Al 2.55 1.45 -2.47; Sc 2.55 -1.46 -2.57; Sc -2.54 1.48 -2.57; Al -0.84 1.45 -4.93; Al 1.68 0.00 -4.93; Sc -0.84 -1.46 -4.95; Al 0.84 -1.45 0.01; Al -1.67 0.01 0.01"}}, {"site_under_the_outermost_atoms_Å": 4.9, "the_guest_lies": "in the site", "formation_energy_eV": {"rev-vdW-DF2": 0.58, "RPBE": 0.57, "BEEF-vdW": 0.6, "r²SCAN+rVV10": 0.62, "range": "0.05 eV, 8% of their mean size", "signs": "agree"}, "in_rev-vdW-DF2": {"move_off_the_site_Å": 0.03, "height_over_the_clean_face's_outermost_atoms_Å": -4.9, "nearest_neighbours_Å": {"Al": [2.9, 2.9, 2.91, 2.91, 2.93, 2.93, 2.95, 2.95], "Sc": [2.94, 2.94, 2.95, 2.96]}, "bader_charge_e": 1.33, "largest_move_of_a_film_atom_Å": 0.1, "it_and_its_neighbours_Å": "Mg 0.00 0.00 -4.90; Al 0.01 -2.90 -4.93; Al -2.52 -1.44 -4.93; Al 0.00 2.91 -4.90; Al 2.52 1.45 -4.90; Al -0.84 1.45 -7.30; Al 1.68 0.00 -7.30; Sc 2.55 -1.46 -4.91; Sc -2.54 1.48 -4.91; Al 0.88 -1.44 -2.48; Al -1.69 0.04 -2.48; Sc 0.86 1.49 -2.49; Sc -0.84 -1.46 -7.33"}}], "run_times": ["rev-vdW-DF2 single points on a crystal at several volumes in VASP, 3 runs (1 to 4 atoms): 364 to 495 s each on 16 vCPUs (AMD EPYC).", "RPBE single points on a crystal at several volumes in VASP, 3 runs (1 to 4 atoms): 19 to 32 s each on 16 vCPUs (AMD EPYC).", "BEEF-vdW single points on a crystal at several volumes in VASP, 3 runs (1 to 4 atoms): 347 to 449 s each on 16 vCPUs (AMD EPYC).", "r²SCAN+rVV10 single points on a crystal at several volumes in VASP, 3 runs (1 to 4 atoms): 100 to 170 s each on 16 vCPUs (AMD EPYC).", "a search with the learned potential PET-MAD, 4 runs (72 atoms): 42 to 64 s each on 16 vCPUs (AMD EPYC, Intel Xeon).", "rev-vdW-DF2 relaxation of a slab in VASP, with the learned potential PET-MAD choosing the steps, 5 runs (72 atoms): 330 to 415 s each on 16 vCPUs (AMD EPYC, Intel Xeon).", "rev-vdW-DF2 single point on a slab in VASP, with Bader's charges by critic2, 4 runs (72 atoms): 347 to 629 s each on 16 vCPUs (AMD EPYC, Intel Xeon).", "RPBE, BEEF-vdW and r²SCAN+rVV10 single points on a slab in VASP, 4 runs (72 atoms): 1,818 to 3,068 s each on 16 vCPUs (AMD EPYC, Intel Xeon).", "rev-vdW-DF2 test for spin in VASP, 4 runs (72 atoms): 680 to 1,101 s each on 16 vCPUs (AMD EPYC)."]}